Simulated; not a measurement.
{"formula": "Zn2MoO4(TeO3)", "space_group": "P2_1", "property": "an insulator's quasiparticle gap, with spin–orbit coupling", "method": {"name": "G₀W₀ with spin–orbit coupling, starting from the crystal as relaxed in r²SCAN", "program": "dft", "run_in": "G₀W₀ with spin–orbit coupling", "as_run": ["G₀W₀ from r²SCAN, by the DFT code, on the structure that r²SCAN relaxed in the DFT code, with the screening's full dependence on frequency and without phonons. Each band edge is then moved as spin–orbit coupling moves it in r²SCAN."], "by_quantity": ["band gap, least direct gap: G₀W₀ from r²SCAN, plus r²SCAN's shift by spin–orbit coupling"], "in_general": "One step of many-body perturbation theory corrects the band edges, usually r²SCAN's. With elements beyond Ni, each then moves as spin–orbit coupling moves it in r²SCAN. Excitons and phonons are left out. On 23 heavy-atom crystals it missed measured gaps by 0.2 eV on average and 0.9 at worst, mostly too wide. Beyond those, CsF's was 0.8 too narrow. Copper's filled d levels make gaps about 1 eV too narrow, probably partly because our basis is incomplete. The DFT code calculates the quasiparticle levels, and r²SCAN's with and without the coupling. Our own scripts extrapolate the first in plane waves and k-points, interpolate them onto the crystal's denser bands, and add the coupling's effect.", "caveats": ["No parameter was fitted to measurement, but r²SCAN is G₀W₀'s usual start here because it came nearest to measured gaps in tests, which may have included this crystal."]}, "notes": ["G₀W₀ from r²SCAN, by the DFT code, on the structure that r²SCAN relaxed in the DFT code, with the screening's full dependence on frequency and without phonons. Each band edge is then moved as spin–orbit coupling moves it in r²SCAN."], "values": {"band_gap_by_G₀W₀_plus_r²SCAN's_shift_by_spin–orbit_coupling_in_eV": 5.77, "least_direct_gap_by_G₀W₀_plus_r²SCAN's_shift_by_spin–orbit_coupling_in_eV": 5.77, "excess_of_the_least_direct_gap_over_the_band_gap_by_G₀W₀_plus_r²SCAN's_shift_by_spin–orbit_coupling_in_eV": 0}, "structure": {"cell": {"a": 5.163, "b": 8.43, "c": 7.267, "beta": 99.53}, "sites": [["Zn", "2a", 0.0233, 0, 0.2616], ["Zn", "2a", 0.4476, 0.176, 0.9859], ["Mo", "2a", 0.4227, 0.67, 0.4832], ["Te", "2a", 0.0141, 0.8886, 0.8574], ["O", "2a", 0.1882, 0.346, 0.954], ["O", "2a", 0.2057, 0.6972, 0.8689], ["O", "2a", 0.2212, 0.5204, 0.5522], ["O", "2a", 0.2454, 0.8484, 0.4473], ["O", "2a", 0.2522, 0.9891, 0.0487], ["O", "2a", 0.2872, 0.1935, 0.3453], ["O", "2a", 0.4966, 0.1096, 0.7337]], "relaxed_in": "r²SCAN", "starting_structure": "a measured one from the Crystallography Open Database"}, "notes_on_the_results": {"notes": ["Band gap in G₀W₀, with spin–orbit coupling: 5.77 eV, direct, at Γ. Other k-points, in another valley or along a flat band, lie so near an edge in energy that whether the gap is direct is too close to tell. Without the coupling the band gap is 5.78 eV. The steps and the error that follow are of that gap.", "In r²SCAN, G₀W₀'s two edge states lie 3.84 eV apart. With bare exact exchange in place of r²SCAN's exchange and correlation they would lie 13.4 eV apart, so screening takes back 7.6 eV. The quasiparticles' weights Z are 0.77 at the top and 0.79 at the bottom.", "Convergence: 20 k-points, with the screening and the empty bands cut off at 100 eV, give an unconverged 5.74 eV. Extrapolating the mesh, from 12 and 20 points, changes that by 0.00 eV. Extrapolating the basis, by runs with harder PAW files and cutoffs of up to 260 eV on a coarser mesh, and by a remainder that is fitted to higher cutoffs in small cells, changes it by +0.04 eV. The numerical error is about ±0.06 eV, mostly from the basis."], "on_the_method": {"caveats": ["The numerical error is about ±0.06 eV, mostly from the basis."], "uncertainty_of_the_calculation": {"band gap": "0.06 eV"}}}, "run_times": {"this_calculation": ["G₀W₀@r²SCAN quasiparticle energies with their ground state, 3 runs (22 atoms): from 37 s (12 k-points, 804 bands, 100 eV screening cutoff) to 74 s (2 k-points, 3,082 bands, 260 eV screening cutoff) on 16 vCPUs (AMD EPYC), summing to 2.7 min.", "G₀W₀@r²SCAN quasiparticle energies with their ground state, 3 runs (22 atoms, 2 k-points): from 36 s (804 bands, 100 eV screening cutoff) to 2.6 min (1,613 bands, 165 eV screening cutoff) on 4 vCPUs (Intel Xeon), summing to 4.5 min.", "r²SCAN single point with band energies, 2 runs (22 atoms, 36 k-points): 43 s (bands at 1 k-point) and 50 s (bands at 10 k-points) on 4 vCPUs (Intel Xeon).", "r²SCAN+SOC single point with band energies (22 atoms, 36 k-points, with a search for the band edges over many further k-points): 3.5 min on 16 vCPUs (Intel Xeon).", "Together these used 2.1 vCPU-hours."]}}